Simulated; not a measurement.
{"property": "capture of carriers at a defect's level", "host": "silicon", "formula": "Si", "space_group": "Fd-3m", "defect": "an interstitial Ta", "symbol": "Ta_i", "level": "(0/-1)", "series": ["Capture at the levels of Ta_i in silicon", "Capture at the (0/-1) level of Ta_i in silicon, alone and with a neighbouring defect", "Capture at the (0/-1) level of interstitials in silicon", "Capture at the (0/-1) level of interstitial Ta, in several hosts"], "method": "Every value is calculated by DFT, and not measured, in our plane-wave PAW DFT code. Each is under its method's name: the screened hybrid HSE06; DD-r²SCAN, which is r²SCAN with a share of 1/ε∞ = 0.089 of unscreened exact exchange; the middle-range hybrid HISS; or plain r²SCAN, whose gap is too narrow. The cell has 216 sites, on r²SCAN's lattice, with a shifted 2×2×2 k-mesh and smooth cutoffs centred on 300 eV (HSE06 and HISS) and 330 eV (DD-r²SCAN and r²SCAN). Each charge's start came from a search of many sites, shapes and spins in r²SCAN and HSE06. HSE06 relaxed those starts. To find two states that a downhill path joins, one charge's structure is then given the other charge and relaxed. Each method relaxed both states at those spins, and followed each along the line through the minima, with closed shells kept unpolarised. Lower electronic states were searched for at both minima's structures, and not at the other points. The points take a looser SCF tolerance than the default, which moved a test's energy by under 0.2 meV. Where the carrier leaves its orbital on the defect, the difference of the two curves is extended as a straight line. Levels have Kumagai and Oba's correction (Phys. Rev. B 89, 195205), and count from that method's own band edges. Cross-sections follow Alkauskas, Yan and Van de Walle (Phys. Rev. B 90, 075202), on each method's anharmonic curves. All take HSE06's electron–phonon coupling with the bands within 26 meV of the edge, uncorrected for the cell's charge, and a point charge's Sommerfeld factor at HSE06's harmonic mean mass. That analysis is by our own code. There is no spin–orbit coupling, dispersion term, vibrational entropy or narrowing of the gap by vibrations.", "lab_check": {"result": "This kind missed most of the marks that were set before it was compared with measurements. Only its levels passed. The figures are HSE06's, mostly for Si, Ge and GaN, and no gate oxide or silicon nitride was checked.", "levels": "Passed in HSE06 and DD-r²SCAN, and missed in the other two. 55 of 57 were found, and missed by 0.13 eV on average (10% of the gap), and by up to 0.67. DD-r²SCAN's missed by 0.13, HISS's by 0.18 and r²SCAN's by 0.28. Differences within a host missed by 0.14 eV, which is 90% of their mean size, though those over 0.2 eV had the right sign in 93% of pairs. The only three in oxides (Ga₂O₃ and ZnO) were all about 0.4 eV too shallow (34 to 71% of their depth). HSE06's gaps of GaN and AlN are 8% too narrow, and the other hybrids' 5 to 16% too wide. Oxides' gaps may be further off.", "relaxation_energies": "Missed. 20 were too large by 0.17 eV on average (53% of the measured mean), as an offset and not a factor, and the other hybrids' were larger still. In GaN about 0.07 eV of that comes from how the measured ones are defined. Changes within a host were good to 28%, and those over 0.1 eV had the right sign in 96% of pairs. Ten phonon energies were 37% too low, largely as they leave out the ions beyond the cell.", "light": "Missed. All 16 energies were too low, by 0.45 eV on average (17%; DD-r²SCAN's missed by 12% and HISS's by 11%) and by up to 1.3 in ZnO, though changes over 0.2 eV within a host all had the right sign. Ten widths in GaN were within 11% on average, but their order was unreliable.", "cross_sections": "Missed badly. 30 of 44 got a value. The 16 that release under three times their relaxation energy were off by a median factor of 10, and by up to 10⁵. The other 14 were off by a median factor of about 6,000, and by up to 10¹⁰ or more, nearly all too low, as were all 7 at attractive centres.", "barriers": "Missed. The cross-sections' own had a value for only 11, which missed by 0.02 eV on average, or as much as their size. Of the 16 classical barriers on the curves, 8 were under 0.1 eV, and the rest were 0.12 to 2.3 eV. So a high barrier or a small cross-section here doesn't show that the real capture is slow."}, "known_error": "A random sample, of 69 levels of 25 defects, was repeated in HSE06 in a cell about twice as large, at one k-point. In gaps over 2 eV the levels moved by 0.3% of the gap on average, the relaxation energies by 1.5% of their mean and the barriers by 5% of theirs. In narrower gaps those were 1.3%, 7% and 27%, the last mostly in a few cases. Cross-sections typically moved under twofold, but at worst by over 10⁵ (in Ge). By the later, fuller set of those repeats, about one in nine distances between the minima, and one in seven Huang–Rhys factors, moved by 10% or more. Searching 26 crossings in all coordinates changed their barriers by about 20% of their mean, and lowered 5 by over 0.1 eV. In a small cell, VASP's HSE06 repeated 172 sums of the two relaxation energies to 0.3% of their mean in the wider gaps, and to 0.5% in the narrower. In one more it ended in another electronic state, and was 55% higher. A barrier that rests on an extended curve is rough. Searching 47 defects again, with three times the random moves, found a state that was over 0.1 eV lower at 5 of their 154 stable charges (3%), all in oxides.", "definitions": "Q is the mass-weighted distance along the straight line from the higher charge's minimum (x = 0) to the lower's (x = 1). A charge's relaxation energy is its energy at the other's structure above its own minimum. Its phonon energy is from the cell's curvature along Q about that minimum, and its Huang–Rhys factor counts the phonons in its relaxation. A barrier on the curves is the least classical energy at which the two states meet, with the carrier at its band's edge. Tunnelling or a crossing off the line can make a real activation energy far lower, and a repulsive centre's field adds to it. Marcus's is (released − λ)²/4λ, for the mean relaxation energy λ, where the two are within twofold. A capture is inverted if it releases more than the final charge's relaxation energy. Light's energies are vertical ones, between the level and that band's edge. They're given where they lie in the gap and both charges keep the carrier on the defect, and don't show that it glows. A width is at half height, for a Gaussian. It takes one vibration along the line for all those in the cell, and so is narrower than they would give wherever soft and stiff ones both take part. A cross-section is for direct capture by many phonons alone, into one final structure, and is the coefficient over √(3kT/m), with the density-of-states mass. It leaves out capture through excited or hydrogen-like states, other vibrations, Auger capture and light, so a real one can be far larger. The carrier is taken to be in its band, though many oxides trap holes by themselves. A host's atom between the sites, with an empty site beside it, has sometimes just swung aside by about 1 Å, with its bonds whole. A small v is a vacancy.", "band_gap_eV": {"HSE06": 1.14, "DD-r²SCAN": 1.15, "HISS": 1.42, "r²SCAN": 0.77}, "level_above_valence_band_eV": {"HSE06": 0.98, "DD-r²SCAN": 0.94, "HISS": 1.27, "r²SCAN": 0.67}, "distance_between_the_minima_u½Å": {"HSE06": 1.02, "DD-r²SCAN": 0.99, "HISS": 1.03, "r²SCAN": 0.93}, "longest_move_of_an_atom_Å": {"HSE06": 0.06, "DD-r²SCAN": 0.06, "HISS": 0.07, "r²SCAN": 0.06}, "states": [{"charge": 0, "net_spin_μB": 1, "structure_in_HSE06": "One Ta lies between the sites, with 10 Si at 2.45 to 2.80 Å.", "relaxation_energy_eV": {"HSE06": 0.08, "DD-r²SCAN": 0.08, "HISS": 0.09, "r²SCAN": 0.07}, "phonon_energy_meV": {"HSE06": 24, "DD-r²SCAN": 25, "HISS": 25, "r²SCAN": 24}, "Huang_Rhys_factor": {"HSE06": 3.3, "DD-r²SCAN": 3.1, "HISS": 3.5, "r²SCAN": 2.7}}, {"charge": -1, "net_spin_μB": 0, "structure_in_HSE06": "One Ta lies between the sites, with 10 Si at 2.46 to 2.77 Å.", "relaxation_energy_eV": {"HSE06": 0.07, "DD-r²SCAN": 0.07, "HISS": 0.08, "r²SCAN": 0.06}, "phonon_energy_meV": {"HSE06": 25, "DD-r²SCAN": 26, "HISS": 26, "r²SCAN": 25}, "Huang_Rhys_factor": {"HSE06": 2.9, "DD-r²SCAN": 2.7, "HISS": 3.0, "r²SCAN": 2.4}}], "electron_capture": {"reaction": "Ta_i(0) + e⁻ → Ta_i(-1)", "centre": "neutral", "energy_released_eV": {"HSE06": 0.16, "DD-r²SCAN": 0.21, "HISS": 0.15, "r²SCAN": 0.11}, "barrier_on_the_curves_eV": {"HSE06": 0.03, "DD-r²SCAN": 0.1, "HISS": 0.02, "r²SCAN": 0.01}, "Marcus's_barrier_eV": {"HSE06": 0.02, "DD-r²SCAN": 0.06, "HISS": 0.01, "r²SCAN": 0.01}, "emitted_light_eV": {"HSE06": 0.08, "DD-r²SCAN": 0.14, "HISS": 0.07}, "its_width_at_0_K_eV": {"DD-r²SCAN": 0.09}, "absorbed_light_that_frees_the_carrier_eV": {"HSE06": 0.23, "DD-r²SCAN": 0.29, "HISS": 0.24, "r²SCAN": 0.17}, "no_cross_section": "No usable electron–phonon coupling was obtained."}, "hole_capture": {"reaction": "Ta_i(-1) + h⁺ → Ta_i(0)", "centre": "attractive", "energy_released_eV": {"HSE06": 0.98, "DD-r²SCAN": 0.94, "HISS": 1.27, "r²SCAN": 0.67}, "barrier_rests_on_an_extended_curve_in": "HSE06, DD-r²SCAN, HISS and r²SCAN", "barrier_on_the_curves_eV": {"HSE06": "over 2.5", "DD-r²SCAN": "over 2.5", "HISS": "over 2.5", "r²SCAN": 1.83}, "Marcus's_barrier_eV": {"HSE06": "over 2.5", "DD-r²SCAN": "over 2.5", "HISS": "over 2.5", "r²SCAN": 1.44}, "emitted_light_eV": {"HSE06": 0.9, "DD-r²SCAN": 0.86, "HISS": 1.18, "r²SCAN": 0.6}, "its_width_at_0_K_eV": {"HSE06": 0.11, "DD-r²SCAN": 0.11, "HISS": 0.12, "r²SCAN": 0.1}, "absorbed_light_that_frees_the_carrier_eV": {"HSE06": 1.05, "DD-r²SCAN": 1.01, "HISS": 1.34, "r²SCAN": 0.73}, "doubts_on_the_cross_section": "In HSE06 the capture releases over three times its relaxation energy, where one vibration gives far too little, and other routes usually take over. An attractive centre often captures much faster through its hydrogen-like states.", "direct_multiphonon_cross_section_at_300_K_cm²": {"HSE06": "under 1e-24", "DD-r²SCAN": "under 1e-24", "HISS": "under 1e-24", "r²SCAN": "under 1e-24"}, "in_HSE06": {"coupling_eV_per_u½Å": 0.0011, "coupling_taken_at": "Ta_i(0)", "Sommerfeld_factor_at_300_K": 6.9}}, "agreement_between_methods": {"the_level_lies": {"in the gap's upper half": "HSE06, DD-r²SCAN, HISS and r²SCAN"}, "the_lower_barrier_on_the_curves_is": {"the electron's": "HSE06, DD-r²SCAN, HISS and r²SCAN"}, "the_electron's_capture_is": {"inverted": "HSE06, DD-r²SCAN, HISS and r²SCAN"}, "the_hole's_capture_is": {"inverted": "HSE06, DD-r²SCAN, HISS and r²SCAN"}, "range_of_λ_among_the_hybrids_as_percent_of_its_mean": 12}, "atoms_in_HSE06": {"orbital_that_takes_the_carrier": "By Löwdin's projections at x = 0.5 and one k-point, which can make like atoms differ, it has 35% on Ta1 (mostly d), 8% on Si5 (mostly p), 8% on Si6 (mostly p) and 8% on Si7 (mostly p), and 7% on the half of the atoms that is furthest from the defect.", "bonds_and_near_distances_that_change_most_Å_from_0_to_-1": ["Si4–Ta1 2.525 → 2.458", "Si5–Si3 2.480 → 2.417", "Si6–Si2 2.479 → 2.417", "Si7–Si1 2.480 → 2.417", "Si10–Ta1 2.804 → 2.766", "Si9–Ta1 2.804 → 2.766"], "columns": "atom | place at x = 0, in Å from the defect's middle | move to x = 1, in Å | moments at x = 0 and 1, in μB", "nearest_atoms": ["Ta1 | 0.00 0.00 0.00 | 0.00 0.00 0.00 | 0.36 0.00", "Si1 | -1.44 -1.38 -1.44 | 0.02 -0.04 0.02 | 0.03 0.00", "Si2 | 1.38 1.44 -1.44 | 0.04 -0.02 0.02 | 0.03 0.00", "Si3 | -1.44 1.44 1.38 | 0.02 -0.02 0.04 | 0.03 0.00", "Si4 | 1.46 -1.46 1.46 | -0.04 0.04 -0.04 | 0.03 0.00", "Si5 | 0.03 -0.03 2.74 | -0.03 0.03 0.03 | 0.06 0.00", "Si6 | 2.74 -0.03 0.03 | 0.03 0.03 -0.03 | 0.06 0.00", "Si7 | 0.03 -2.74 0.03 | -0.03 -0.03 -0.03 | 0.06 0.00", "Si8 | 0.00 2.80 0.00 | 0.00 -0.04 0.00 | 0.02 0.00", "Si9 | -2.80 0.00 0.00 | 0.04 0.00 0.00 | 0.02 0.00", "Si10 | 0.00 0.00 -2.80 | 0.00 0.00 0.04 | 0.02 0.00", "Si11 | 2.79 -2.79 2.79 | -0.03 0.03 -0.03 | 0.03 0.00"]}, "curves_in_HSE06": {"columns": "x | Q in u½Å | the cell's energy in eV above its own minimum, of Ta_i(0) | of Ta_i(-1). Brackets mark a point that the curve leaves out, as one charge's electrons are changing their state there or before it, and a dash one that wasn't obtained.", "points": ["-7.14 | -7.30 | 2.619 | –", "-5.10 | -5.21 | 1.389 | (1.673)", "-3.09 | -3.16 | 0.556 | 0.866", "-1.37 | -1.40 | 0.122 | 0.347", "0.00 | 0.00 | 0.000 | 0.072", "0.25 | 0.26 | 0.005 | 0.042", "0.50 | 0.51 | 0.019 | 0.019", "0.75 | 0.77 | 0.043 | 0.005", "1.00 | 1.02 | 0.079 | 0.000", "2.35 | 2.40 | (0.198) | 0.165", "3.51 | 3.59 | – | 0.638", "4.60 | 4.70 | – | 1.432", "5.67 | 5.79 | – | 2.634"]}, "host_crystal": {"primitive_cell_Å": ["0.0000 2.7221 -2.7221", "-2.7221 -2.7221 0.0000", "0.0000 2.7221 2.7221"], "supercell_matrix": [[-3, -6, -3], [-3, 0, 3], [-3, 0, -3]], "nearest_image_Å": 16.3, "means_over_directions_in_HSE06": {"optical_permittivity": 11.22, "static_permittivity": 11.2}, "masses_of_one_band_and_valley_in_HSE06": {"electron": {"density_of_states": 0.32, "harmonic_mean": 0.26}, "hole": {"density_of_states": 0.57, "harmonic_mean": 0.22}}}, "run_times": ["HSE06 relaxation and search for lower electronic states in our DFT code, 3 runs (217 atoms): 30 to 40 s each on one H100.", "HSE06 in our DFT code: both charges' relaxations, the points of both curves, and the searches for lower electronic states (217 atoms): 321 s on one H100.", "HSE06 relaxation of the perfect supercell, and band edges in the primitive cell, in our DFT code (216 atoms): 23 s on one H200.", "HSE06 electron–phonon couplings with the band edges in our DFT code (217 atoms): 233 s on one H100.", "DD-r²SCAN in our DFT code: both charges' relaxations, the points of both curves, and the searches for lower electronic states (217 atoms): 373 s on one H100.", "DD-r²SCAN relaxation of the perfect supercell, and band edges in the primitive cell, in our DFT code (216 atoms): 18 s on one H200.", "HISS in our DFT code: both charges' relaxations, the points of both curves, and the searches for lower electronic states (217 atoms): 440 s on one H100.", "HISS relaxation of the perfect supercell, and band edges in the primitive cell, in our DFT code (216 atoms): 29 s on one H100.", "r²SCAN in our DFT code: both charges' relaxations, the points of both curves, and the searches for lower electronic states (217 atoms): 2,203 s on 32 vCPUs (Intel Xeon).", "r²SCAN relaxation of the perfect supercell, and band edges in the primitive cell, in our DFT code (216 atoms): 31 s on 32 vCPUs (AMD EPYC)."]}